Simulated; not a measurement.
{"property": "XPS core-level shifts at a defect", "host": "β-Ga₂O₃", "formula": "Ga2O3", "space_group": "C2/m", "defect": "Be on a site of Ga next to In on a site of Ga", "symbol": "Be_Ga–In_Ga(-1)", "charge": -1, "series": ["Core-level shifts of Be in β-Ga₂O₃", "Core-level shifts of In in β-Ga₂O₃", "Core-level shifts of the host's atoms around a guest on a site of Ga next to In on a site of Ga in β-Ga₂O₃"], "method": "Every value is calculated by DFT, and not measured, in the plane-wave PAW program VASP 6.6.1. The cell has 170 sites, on a lattice from r²SCAN in our DFT code, with one mean-value k-point, a cutoff of 410 eV, a finer grid for the density than usual and the PAW files Be_GW, Ga_d_GW, In_d and O. The start is the lowest state of this charge in an earlier search of many sites, shapes and spins, in r²SCAN and HSE06. Its relaxation is in the meta-GGA r²SCAN, as a closed shell. That state's bonds, charges and core levels are used to choose at most three atoms, within 5.5 Å of the defect. On that structure, r²SCAN, the screened hybrid HSE06 and the GGA PBEsol give each one's binding energy as the difference of two total energies (ΔSCF), without and with a whole core hole. Its electron leaves the cell, the valence electrons relax, and the atoms and the other core electrons are held. The hole has no spin, and there is no spin–orbit coupling. Such an energy holds a constant of the PAW file, so only its shift is given, from a reference in the same supercell. Our own code aligns each cell with the perfect one by its far atoms' core levels, and takes out the potential of a charged defect's images, as Kumagai and Oba's point charges (Phys. Rev. B 89, 195205) in the crystal's calculated static permittivity. Bader charges are from critic2, with the smooth valence density summed in the whole density's basins, so they can differ from all-electron ones. The warm-ups start from neutral atoms' density, which in a charged cell draws a harmless warning from VASP's mixer (BRMIX).", "definitions": "A positive shift is to a higher binding energy. It's that between two peaks of one sample, with one Fermi level, in the limit of few defects. A defect that moves the Fermi level also moves all the peaks together, which isn't counted. A charged defect's own potential is counted, with no screening by free carriers or by a nearby defect of the other sign. The initial-state part is from the Kohn–Sham core level in the ground state, and the screening part is the rest, which is negative where the electrons screen the hole better than at the reference. The final state is the one that an SCF with a closed shell reached, and there are no satellites, widths or intensities. Few atoms lie beside a dilute defect, so a shift doesn't show that its peak could be seen. A small v is a vacancy.", "lab_check": "This method missed its lab check, whose mark was a mean miss of 25%. On 36 shifts of a host's atom with one or two known bonds changed, r²SCAN's mean miss was 0.63 eV, or 56% of the measured shifts' mean size (59% in HSE06 and 52% in PBEsol). Of the 34 that were measured at 0.3 eV or more, it gave 33 the right sign and 1 almost no shift, but it gave the smaller shift of Si–H in silicon the wrong sign. All are lines of O, C, Si, Ge or As, so no metal's line was checked, and none was measured at a lone defect in a bulk crystal. They are of the same bond at a surface, at an interface or in a film, where its strain, screening and charge differ. Our shift was too large in 13 of the 14 where our defect was charged (mostly O–H), and too small in 15 of the 22 where it was neutral. On 6 shifts between two forms of a guest, mostly in heavily doped or implanted samples, r²SCAN's mean miss was 2.55 eV (89%), with every sign right. Most of that miss is from two shifts in SiO₂ between forms of opposite charge, which it made about 2.5 times too large.", "known_error": "In our tests in r²SCAN, a cell about twice as large moved 35 shifts at 16 charged defects by a mean 0.02 eV (1.5% of their mean size) and at most 0.08, and 12 shifts at 6 neutral ones by a mean 0.04 eV (6%) and at most 0.15, at a deep defect in silicon. A cutoff of 600 eV with harder PAW files for the light elements moved 20 shifts by a mean 0.01 eV (0.7%). Like atoms' core levels in the perfect cells differ by up to 0.04 eV, and mostly by under 0.01, so a shift of under 0.1 eV means little. Searching 61 defects again, with three times the random moves, found a lower state at 7 of their 183 stable charges (4%).", "notes": ["For Be 1s, r²SCAN's initial-state shifts are rough, and so are its screening parts. The whole shifts aren't affected."], "lines": [{"line": "Be 1s", "atom": "Be1", "which": "the defect's own Be", "neighbours_in_r²SCAN": "4 O at 1.65 to 1.80 Å", "Bader_charge_in_r²SCAN_e": 1.74, "against": "the line of Be_Ga(-1) in the same crystal", "shift_eV": {"r²SCAN": -0.07, "HSE06": -0.07, "PBEsol": -0.06}, "agreement_between_methods": "The three methods agree that it's within 0.1 eV of zero. They span 0.01 eV.", "parts_in_r²SCAN_eV": {"initial_state": -0.04, "screening": -0.03}, "alignment_and_images_included_in_r²SCAN_eV": 0.08, "reference_sites_in_r²SCAN": [{"neighbours": "4 O at 1.65 to 1.83 Å", "Bader_charge_e": 1.74}]}, {"line": "In 3d", "atom": "In2", "which": "the defect's own In", "neighbours_in_r²SCAN": "6 O at 2.08 to 2.27 Å", "Bader_charge_in_r²SCAN_e": 1.96, "against": "the line of In_Ga(0) in the same crystal", "shift_eV": {"r²SCAN": -0.36, "HSE06": -0.37, "PBEsol": -0.36}, "agreement_between_methods": "The three methods agree on the sign. They span 0.01 eV, or 3% of their mean size.", "parts_in_r²SCAN_eV": {"initial_state": -0.36, "screening": 0.0}, "alignment_and_images_included_in_r²SCAN_eV": -0.35, "reference_sites_in_r²SCAN": [{"neighbours": "6 O at 2.07 to 2.20 Å", "Bader_charge_e": 1.97}]}, {"line": "O 1s", "atom": "O4", "which": "the O whose bonds the defect changes most, or one of several such, which is on or near a site of its own, 1.7 Å from the nearest part of the defect", "neighbours_in_r²SCAN": "1 Be at 1.65 Å, 1 Ga at 1.91 Å and 1 In at 2.08 Å", "Bader_charge_in_r²SCAN_e": -1.41, "against": "the line of O on the same kind of site in the perfect crystal", "shift_eV": {"r²SCAN": -1.14, "HSE06": -1.15, "PBEsol": -1.1}, "shift_from_the_mean_line_of_all_its_sites_eV": {"r²SCAN": -1.36, "HSE06": -1.38, "PBEsol": -1.32}, "agreement_between_methods": "The three methods agree on the sign. They span 0.05 eV, or 4% of their mean size.", "parts_in_r²SCAN_eV": {"initial_state": -1.17, "screening": 0.03}, "alignment_and_images_included_in_r²SCAN_eV": -0.28, "reference_sites_in_r²SCAN": [{"share": 0.33, "neighbours": "4 Ga at 1.87 to 2.08 Å", "Bader_charge_e": -1.31, "shift_from_the_mean_eV": 0.1}, {"share": 0.33, "neighbours": "3 Ga at 1.84 to 1.94 Å", "Bader_charge_e": -1.3, "shift_from_the_mean_eV": 0.12}, {"is_this_atom's": true, "share": 0.33, "neighbours": "3 Ga at 1.84 to 1.94 Å", "Bader_charge_e": -1.3, "shift_from_the_mean_eV": -0.22}]}], "structure_in_r²SCAN": {"shape": "One Be lies on a 4-fold site of Ga, with 4 O at 1.65 to 1.80 Å. One In lies on a 6-fold site of Ga, with 6 O at 2.08 to 2.27 Å. Those two atoms are 3.20 Å apart. The site of Ga that holds Be is of kind 1 of 2, which has 4 O at 1.84 to 1.87 Å in the perfect crystal. The site of Ga that holds In is of kind 2 of 2, which has 6 O at 1.94 to 2.07 Å in the perfect crystal.", "largest_force_eV_per_Å": 0.03, "triplet_above_the_closed_shell_at_this_structure_and_k_point_eV": 3.53, "nearest_and_most_shifted_atoms": {"columns": "atom, x, y and z (Å from the defect's middle), Bader charge (e), and initial-state shift (eV; Be 1s, Ga 2p, In 3d and O 1s) from its own site in the perfect crystal, or for one of the defect's own atoms from its reference", "rows": ["Be1 0.093 0.760 1.402 +1.74 -0.04", "In2 -0.093 -0.760 -1.402 +1.96 -0.36", "O3 0.993 2.105 1.702 -1.40 -0.99", "O4 -0.421 0.878 -0.162 -1.41 -1.17", "O5 0.965 -0.655 1.612 -1.40 -0.83", "O6 -1.227 0.718 2.619 -1.39 -0.97", "O7 1.983 -0.805 -1.207 -1.30 -0.47", "O8 -0.490 -2.482 -0.293 -1.30 -0.44", "O9 -2.077 -0.796 -2.280 -1.31 -0.31", "O10 0.066 0.809 -2.961 -1.31 -0.34", "O11 0.066 -2.399 -2.968 -1.31 -0.34", "Ga12 0.067 3.649 1.394 +1.91 -0.42", "Ga13 0.069 -2.245 1.441 +1.90 -0.42", "Ga14 -0.094 2.247 -1.454 +1.98 -0.39", "Ga15 -0.075 -3.880 -1.545 +2.00 -0.29", "Ga16 -1.818 0.730 -3.638 +1.99 -0.23"]}, "references": {"Be_Ga(-1)": "One Be lies on a 4-fold site of Ga, with 4 O at 1.65 to 1.83 Å. The site of Ga that holds Be is of kind 1 of 2, which has 4 O at 1.84 to 1.87 Å in the perfect crystal.", "In_Ga(0)": "One In lies on a 6-fold site of Ga, with 6 O at 2.07 to 2.20 Å. The site of Ga that holds In is of kind 2 of 2, which has 6 O at 1.94 to 2.07 Å in the perfect crystal."}, "primitive_cell_Å": ["0.0000 3.0398 0.0000", "-1.3888 0.0000 5.6410", "6.1283 -1.5199 0.0022"], "supercell_matrix": [[-2, -2, -1], [-4, 1, 0], [1, -1, -2]], "nearest_image_Å": 12.6}, "run_times": ["r²SCAN relaxation in VASP, with core levels and a triplet's single point, 3 runs (170 atoms): 1,558 to 2,026 s each on 16 vCPUs (AMD EPYC, Intel Xeon).", "r²SCAN relaxation of the perfect cell in VASP, with core levels (170 atoms): 1,010 s on 16 vCPUs (AMD EPYC).", "r²SCAN single point in VASP, and its Bader charges in critic2, 4 runs (170 atoms): 614 to 1,655 s each on 16 vCPUs (AMD EPYC).", "r²SCAN single points without a core hole and with each, in VASP, from a semilocal warm-up, 4 runs (170 atoms): 1,236 to 1,540 s each on 16 vCPUs (AMD EPYC).", "HSE06 single point without a core hole, in VASP, from a semilocal warm-up, 4 runs (170 atoms): 2,408 to 2,979 s each on 16 vCPUs (AMD EPYC, Intel Xeon).", "HSE06 single point with a core hole, in VASP, from a semilocal warm-up, 8 runs (170 atoms): 2,508 to 3,815 s each on 16 vCPUs (AMD EPYC, Intel Xeon).", "PBEsol single points without a core hole and with each, in VASP, from a semilocal warm-up, 4 runs (170 atoms): 457 to 1,888 s each on 16 vCPUs (AMD EPYC).", "PBEsol single point without a core hole, in VASP, from a semilocal warm-up (170 atoms): 371 s on 16 vCPUs (AMD EPYC)."]}